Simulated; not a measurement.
{"formula": "AuSnPSe3", "space_group": "P-1", "property": "effective masses", "method": {"name": "r²SCAN+rVV10 without spin–orbit coupling or phonons, as the bare bands' conductivity masses, averaged over each edge's carriers at 300 K", "program": "The DFT code and BoltzTraP2 26.3.1", "known_error": "In our tests against HSE06 with spin–orbit coupling, r²SCAN's mean masses were 8% off for the electrons of 12 semiconductors and 13% off for the holes of nine, which were mostly too light."}, "notes": ["A carrier's mass is the harmonic mean over directions.", "The distance to the next band is the least at one k-point, among the states within 0.1 eV of the edge.", "Spin–orbit coupling on its heavy atoms can change the masses markedly.", "Coordinates of k are in the reciprocal axes of the conventional cell."], "caution": "The crystal's structure or ground state is in some doubt; see the notes after the results.", "values": {"electron_mass_mₑ": 0.84, "electron_masses_by_direction_mₑ": {"at 2° from [01−1]": 0.49, "at 17° from [111]": 1.3, "at 9° from [1−10]": 1.3}, "electron_mass_within_layers_mₑ": 1.1, "electron_density_of_states_mass_mₑ": 1.5, "effective_density_of_conduction_states_at_300_K_per_cm3": 4.6e+19, "conduction_bottom_at": "near k = (0.53, 0.42, 0.43)", "distance_to_the_next_conduction_band_eV": 0.27, "hole_mass_mₑ": 0.71, "hole_masses_by_direction_mₑ": {"at 12° from the normal to the bc plane": 0.38, "at 17° from the normal to the ab plane": 0.86, "at 18° from b": 2.2}, "hole_mass_within_layers_mₑ": 0.63, "hole_density_of_states_mass_mₑ": 1.1, "effective_density_of_valence_states_at_300_K_per_cm3": 3.1e+19, "valence_top_at": "near k = (0.5, 0.44, −0.04)", "distance_to_the_next_valence_band_eV": 0.21}, "structure": {"cell": {"a": 6.771, "b": 6.832, "c": 8.437, "alpha": 69.28, "beta": 89.81, "gamma": 63.37}, "sites": [["Au", "2i", 0.1391, 0.313, 0.4333], ["Sn", "2i", 0.3002, 0.5968, 0.6903], ["P", "2i", 0.1244, 0.8976, 0.1644], ["Se", "2i", 0.2019, 0.0369, 0.7357], ["Se", "2i", 0.2524, 0.5195, 0.1696], ["Se", "2i", 0.3754, 0.8347, 0.3809]], "relaxed_in": "r²SCAN+rVV10", "starting_structure": "a calculated one from the Alexandria database"}, "ground_state": {"method": "r²SCAN+rVV10", "program": "dft", "energy_above_hull_meV_per_atom": 133, "magnetic_order": "none"}, "notes_on_the_results": {"notes": ["The remaining notes are on the crystal's structure and ground state.", "At its size, the gap in r²SCAN+rVV10 is typically 20 to 40% too narrow, by our tests, and can be under half the real one."]}, "run_times": {"this_property": ["r²SCAN+rVV10 single point with band energies, 6 runs (12 atoms, 80 k-points): from 9 s (bands at 2 k-points) to 28 s (bands at 320 k-points) on 16 vCPUs (AMD EPYC), summing to 2.1 min.", "BoltzTraP2, band interpolation and Boltzmann transport (12 atoms, 4 bands, 606 irreducible k-points): 8 s on 4 vCPUs (AMD EPYC).", "Together these used 34 vCPU-minutes."]}}